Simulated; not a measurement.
{"formula": "In2Se3", "space_group": "P-3m1", "property": "vacancy", "of": {"defect": "Se vacancy", "charge": 0}, "method": {"name": "r²SCAN+rVV10 supercell, relaxed in a fixed cell", "program": "dft", "known_error": "In 25 pure metals the vacancy's energy was 0.3 eV from the measured one on average and up to 1.1 eV off, and five vacancies other than O's in compounds with a gap were 0.2 to 1.1 eV too low; no alloy or metallic compound was checked, and of magnetic compounds only two oxides, whose O vacancies were 0.3 and 0.9 eV too high."}, "notes": ["Only the neutral defect was calculated, though in a crystal with a gap a charged one may cost less.", "An element's sites are numbered in the order in which the structure lists them.", "The remaining notes are on the crystal's structure and ground state.", "A real form can lie above another if it is made at high pressure or temperature. DFT can also misrank two forms, as r²SCAN puts rutile above anatase, and hcp Co above bcc."], "caution": "The crystal's structure or ground state is in some doubt; see the notes after the results.", "values": {"formation_energy_with_its_atom_put_in_its_element_eV": null, "element_as": null, "change_of_net_moment_muB": null}, "structure": {"cell": {"a": 3.955, "c": 9.548}, "sites": [["In", "2d", "1/3", "2/3", 0.1947], ["Se", "1a", 0, 0, 0], ["Se", "2d", "1/3", "2/3", 0.6661]], "relaxed_in": "r²SCAN+rVV10", "starting_structure": "a calculated one from the Materials Project"}, "ground_state": {"method": "r²SCAN+rVV10", "program": "dft", "energy_above_hull_meV_per_atom": 20, "magnetic_order": "none"}, "notes_on_the_results": {"notes": ["Its energy isn't settled. The crystal itself has a lower form, into which the defect lets it relax. With the atom put back, the supercell of 60 atoms relaxes to 10 meV per atom under the crystal, or 0.62 eV in all. There Se has moved furthest, by 0.43 Å, and to within 0.1 Å the space group is Pc. The electrons or holes that it frees crowd the bands of so small a supercell, which can make its energy far too high. In a supercell of 60 atoms that repeats every 12.4 Å, the calculation gave 1.17 eV for the vacancy on Se2, against trigonal Se (space group P3_121). That is after 0.79 eV was taken off, by an estimate, for electrons or holes that crowd the bands. The vacancy is set against the supercell relaxed without it, which lies 0.62 eV under the undistorted crystal. A lone vacancy's energy in this crystal may be very different, so nothing here counts as a value. A learned potential (PET-OMat) finds the crystal itself ready to distort, as DFT does, so DFT started from the undistorted crystal. Other minima weren't looked for, and one may be lower.", "The remaining notes are on the crystal's structure and ground state.", "The crystal lies 20 meV per atom above another structure of this formula, one built by analogy with a form of In₂S₃, in space group I4_1/amd.", "In r²SCAN+rVV10, a gap as narrow as this crystal's is often half the real one, or less."]}, "run_times": {"this_property": ["The learned potential PET-OMat, relaxations of a supercell with a vacancy (59 atoms, 2 defect positions): 39 s on 16 vCPUs (AMD EPYC).", "r²SCAN+rVV10 relaxation in a fixed cell, 3 runs (9 k-points): from 2.8 min (59 atoms, 5 steps) to 42 min (60 atoms, 20 steps) on 16 vCPUs (AMD EPYC), summing to 52 min.", "r²SCAN+rVV10 single point, 6 runs: from 80 s to 2.6 min (both of those: 59 atoms, 9 k-points, spin-polarised) on 16 vCPUs (AMD EPYC), summing to 12 min.", "r²SCAN+rVV10 single point, 2 runs (5 atoms): 5 s (108 k-points) and 8 s (324 k-points) on 4 vCPUs (AMD EPYC).", "Together these used 17 vCPU-hours.", "Its runs, timed or not, include those on the perfect crystal, but not any shared ones behind its element's energy."]}}